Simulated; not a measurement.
{"material": "amorphous SiO₂/largely crystalline HfO₂ with an oxide layer of 75% Lu and 25% Dy", "family": "dipole layers between amorphous silica and largely crystalline hafnia", "design": {"dopant": "Dy", "codopant": "Lu", "share": 75}, "added_cations_1e14_per_cm2": {"Dy": 1.81, "Lu": 5.44}, "method": "Learned potentials made this structure. NEP89 quenched the two films, and PET-MAD relaxed them, and then, with every mass set to 25 u, melted the middle of the stack at 5000 K, held it at 3200 K for 4.5 ps, cooled it to 1400 K in 9 ps and then to 100 K, and relaxed it. r²SCAN in our DFT code at 500 eV (PAW, Γ point, dipole correction) then relaxed it for up to 12 steps, towards 0.12 eV/Å. Atoms tagged 0 stayed where the potentials put them, and those tagged 2 moved as one body. The undoped stacks' and crystalline oxides' values were calculated beforehand in our DFT code, with the same PAW files. A threshold shift is the vacuum step of a blank, which is the same stack with a layer of HfO₂, less this stack's. The learned potential is poor for open 4f shells, so it melted Y in place of Dy, and only the DFT relaxation tells the two apart. There Dy is trivalent, with its 4f electrons held in the core, so their levels are left out of the gap.", "check_against_measurements": "This method missed its check: for six elements, differences between mean shifts were 0.32 V off, where 0.25 was allowed and predicting no change gives 0.44. That supports a large change's direction, and not its size. The other quantities are unchecked. Measured with Dy alone, in other stacks: about −0.25 V from a 1 nm cap, of which an unknown share reached the interface (Van Elshocht et al., Journal of Vacuum Science and Technology B 27, 209, 2009). No measured shift was compared for Lu.", "limits": "There is no silicon channel, gate metal or fixed charge, and the layer was put at the interface by hand. The potentials have no explicit long-range electrostatics. PET-MAD's energies favour large dipoles more than r²SCAN's do, so it probably exaggerates differences between layers. The slab's free faces can set its gap. The melt's height is fixed by an assumed volume for each oxide, which the added thickness mostly repeats.", "note": "This is one small glass. Its step scatters from glass to glass by 0.6 to 1.2 V, depending on the layer, so only the mean of many is a prediction. A state's shares are as our DFT code divides it among the atoms, and another division would give other shares.", "caution": "Some of these results are doubtful; see the notes after them.", "zero_of_the_shifts": "The blank only adds HfO₂ to HfO₂, which should shift nothing, yet its vacuum step lies 0.26 ± 0.05 V from that of the stack with no layer, for an unknown cause. So the zero of these shifts is unsure by about that much, and those from the blank were mostly more negative than the measured ones.", "threshold_shift_of_all_cells_V": {"mean": -0.384, "standard_error": 0.072, "cells": 127, "mean_from_the_stack_with_no_layer": -0.117}, "r2SCAN": {"vacuum_step_hafnia_less_silica_eV": 0.914, "slab_gap_eV": 3.041, "highest_filled_state_shares": {"O": 0.95, "Si": 0.0, "Hf": 0.05, "Lu": 0.0, "Dy": 0.0}, "lowest_empty_state_shares": {"O": 0.67, "Si": 0.22, "Hf": 0.01, "Lu": 0.09, "Dy": 0.0}, "threshold_shift_V": -2.609, "largest_force_left_eV_per_angstrom": 0.118, "dopants": {"Dy": {"effective_coordination_number": 5.27, "oxygen_bond_angstrom": 2.278, "share_of_its_oxygens_on_Si": 0.5, "share_of_its_oxygens_on_Hf": 0.5}, "Lu": {"effective_coordination_number": 5.09, "oxygen_bond_angstrom": 2.2, "share_of_its_oxygens_on_Si": 0.62, "share_of_its_oxygens_on_Hf": 0.41}}, "Si_O_Si_bridges": 41, "oxygens_on_one_Si": 14, "O_O_bonds": 0}, "structure_from_the_learned_potentials": {"cell_angstrom": [10.5, 10.5, 29.0], "elements": "O O O O O Si Si O O O O O O O Si O O Si O O O Si Si Si Si O O Si O O O Si O Si O O O O O O O Si O O O Si O Si O O Si Si O O Si O Si O O Si Si O O O Si O Si O O Si O Si O O O O Hf Hf O Hf Hf O O O O O O O O Hf O O Hf Hf O Hf O Hf Hf O O O Hf O Hf Hf O Hf O Hf O O O O Hf O Hf Hf O Hf O Hf O Hf O O O O O O O O O O O O O O O Hf Hf Hf O O O O Lu Lu O O O O Lu O O O Lu O Dy Lu Lu O O Dy", "tags": "00010000110000011110000101110100111110010010011010111110110100111001111021121221221111122221212221111121122211212212122211121112221211222121211211111111111111111111", "positions_angstrom": [[8.595, 2.858, 5.201], [7.49, 2.323, 7.511], [4.572, 2.184, 7.795], [3.231, 10.049, 14.285], [8.938, 7.068, 8.452], [7.246, 3.088, 6.102], [4.482, 1.883, 6.206], [7.182, 4.684, 6.384], [7.966, 2.897, 11.672], [3.222, 10.078, 10.454], [0.291, 10.341, 7.865], [3.583, 8.041, 5.749], [9.866, 8.601, 6.159], [5.073, 6.066, 6.313], [10.054, 2.414, 5.803], [9.965, 4.578, 11.61], [1.733, 5.771, 12.507], [4.473, 3.057, 9.188], [3.51, 2.174, 10.117], [5.875, 2.416, 5.522], [7.478, 7.368, 6.351], [3.532, 6.531, 6.353], [8.811, 2.454, 8.433], [1.788, 9.74, 14.933], [6.568, 6.095, 6.888], [8.896, 3.772, 9.322], [1.544, 8.276, 9.701], [3.292, 1.042, 11.203], [2.935, 6.519, 7.874], [3.707, 4.616, 9.442], [10.207, 0.818, 5.465], [3.209, 9.513, 6.337], [5.604, 3.095, 14.868], [0.44, 8.52, 10.834], [1.019, 9.441, 12.049], [1.84, 1.368, 11.875], [9.002, 1.151, 9.354], [2.65, 5.409, 5.539], [6.499, 6.269, 8.509], [5.824, 3.546, 9.868], [4.184, 0.282, 5.961], [2.167, 3.931, 6.08], [1.211, 5.51, 9.87], [8.343, 9.506, 7.978], [10.048, 2.59, 7.413], [7.735, 6.777, 9.54], [5.391, 4.838, 12.816], [9.527, 10.202, 8.875], [7.682, 5.517, 10.652], [0.786, 3.398, 5.377], [4.983, 4.567, 14.413], [0.678, 0.494, 12.562], [9.753, 9.38, 10.207], [4.01, 7.679, 10.305], [0.624, 5.702, 11.401], [2.064, 4.099, 7.715], [3.096, 8.743, 9.477], [0.773, 0.375, 14.169], [1.741, 9.798, 5.741], [8.622, 4.125, 10.853], [8.673, 8.107, 7.183], [3.147, 9.31, 7.939], [10.314, 7.132, 11.334], [4.419, 0.791, 12.303], [7.316, 8.893, 11.946], [3.262, 2.797, 5.676], [2.335, 5.307, 8.785], [7.351, 8.003, 10.517], [7.555, 10.472, 11.581], [8.132, 1.336, 12.294], [8.126, 8.254, 13.206], [0.245, 10.005, 6.275], [4.033, 2.709, 23.732], [10.29, 7.94, 17.959], [1.064, 5.963, 16.305], [1.591, 2.708, 23.793], [6.768, 2.684, 17.889], [2.74, 4.458, 23.367], [9.24, 7.958, 21.779], [10.17, 4.386, 16.17], [0.152, 6.207, 22.269], [9.281, 9.713, 23.729], [5.26, 6.198, 20.189], [4.826, 9.642, 19.996], [1.187, 8.27, 14.589], [2.362, 8.194, 18.611], [10.443, 9.419, 20.124], [9.28, 2.712, 23.731], [6.839, 2.71, 23.786], [2.739, 0.958, 23.366], [6.52, 0.96, 21.968], [5.315, 2.687, 20.15], [7.986, 4.459, 23.36], [4.295, 4.436, 19.615], [1.591, 9.706, 23.792], [0.154, 2.71, 22.263], [9.243, 0.966, 21.775], [1.146, 2.373, 18.598], [4.215, 1.049, 19.535], [5.239, 7.384, 17.789], [7.374, 1.513, 13.688], [0.096, 2.979, 20.16], [2.74, 7.956, 23.369], [2.292, 0.588, 19.051], [0.948, 9.711, 18.406], [5.402, 6.21, 22.259], [6.516, 4.46, 21.969], [7.987, 7.959, 23.361], [9.042, 9.702, 15.893], [1.155, 6.41, 18.352], [3.992, 0.96, 21.781], [9.233, 5.558, 14.748], [6.84, 6.21, 23.784], [4.033, 9.712, 23.738], [9.04, 7.997, 19.63], [3.991, 7.964, 21.782], [4.19, 7.773, 19.441], [7.989, 0.96, 23.358], [1.268, 0.959, 21.977], [0.155, 9.707, 22.262], [10.456, 6.302, 20.105], [9.172, 4.474, 19.725], [3.038, 2.958, 19.029], [5.402, 2.71, 22.26], [5.576, 4.408, 17.983], [10.34, 0.884, 18.112], [0.01, 4.602, 18.201], [1.266, 4.46, 21.981], [1.593, 6.207, 23.799], [4.036, 6.21, 23.735], [7.93, 3.031, 19.356], [6.841, 9.71, 23.787], [5.469, 1.098, 17.962], [7.996, 4.206, 16.733], [9.238, 4.466, 21.776], [3.989, 4.464, 21.779], [9.281, 6.209, 23.74], [2.889, 5.811, 19.141], [1.268, 7.954, 21.98], [7.354, 9.862, 16.913], [5.402, 9.711, 22.263], [6.696, 6.094, 17.383], [0.905, 2.798, 16.64], [6.518, 7.961, 21.97], [7.814, 1.361, 16.737], [9.556, 2.923, 14.879], [10.002, 1.142, 15.995], [5.295, 5.373, 10.816], [8.039, 6.148, 18.955], [7.721, 9.117, 18.722], [1.478, 10.15, 16.435], [9.742, 1.093, 12.247], [3.747, 8.864, 12.461], [7.518, 7.575, 16.198], [6.027, 5.604, 15.222], [3.458, 4.62, 14.781], [6.048, 7.767, 14.532], [5.962, 9.725, 15.425], [5.26, 0.967, 14.332], [2.302, 6.288, 14.474], [7.724, 3.806, 14.577], [4.002, 7.405, 13.935], [5.801, 8.759, 12.515], [9.468, 7.732, 15.02]]}, "structure_after_r2SCAN": {"cell_angstrom": [10.5, 10.5, 29.0], "elements": "O O O O O Si Si O O O O O O O Si O O Si O O O Si Si Si Si O O Si O O O Si O Si O O O O O O O Si O O O Si O Si O O Si Si O O Si O Si O O Si Si O O O Si O Si O O Si O Si O O O O Hf Hf O Hf Hf O O O O O O O O Hf O O Hf Hf O Hf O Hf Hf O O O Hf O Hf Hf O Hf O Hf O O O O Hf O Hf Hf O Hf O Hf O Hf O O O O O O O O O O O O O O O Hf Hf Hf O O O O Lu Lu O O O O Lu O O O Lu O Dy Lu Lu O O Dy", "tags": "00010000110000011110000101110100111110010010011010111110110100111001111021121221221111122221212221111121122211212212122211121112221211222121211211111111111111111111", "positions_angstrom": [[8.595, 2.858, 5.201], [7.49, 2.323, 7.511], [4.572, 2.184, 7.795], [3.334, 9.991, 14.192], [8.938, 7.068, 8.452], [7.246, 3.088, 6.102], [4.482, 1.883, 6.206], [7.182, 4.684, 6.384], [7.979, 2.867, 11.633], [3.27, 10.073, 10.419], [0.291, 10.341, 7.865], [3.583, 8.041, 5.749], [9.866, 8.601, 6.159], [5.073, 6.066, 6.313], [10.054, 2.414, 5.803], [9.973, 4.55, 11.565], [1.836, 5.606, 12.375], [4.501, 3.079, 9.184], [3.576, 2.17, 10.103], [5.875, 2.416, 5.522], [7.478, 7.368, 6.351], [3.532, 6.531, 6.353], [8.811, 2.454, 8.433], [1.873, 9.651, 14.77], [6.568, 6.095, 6.888], [8.876, 3.786, 9.296], [1.584, 8.236, 9.679], [3.366, 1.034, 11.184], [2.935, 6.519, 7.874], [3.687, 4.613, 9.448], [10.207, 0.818, 5.465], [3.209, 9.513, 6.337], [5.643, 2.984, 14.802], [0.477, 8.494, 10.809], [1.068, 9.472, 11.948], [1.912, 1.385, 11.829], [9.014, 1.152, 9.347], [2.65, 5.409, 5.539], [6.499, 6.269, 8.509], [5.849, 3.622, 9.813], [4.184, 0.282, 5.961], [2.167, 3.931, 6.08], [1.154, 5.498, 9.798], [8.343, 9.506, 7.978], [10.048, 2.59, 7.413], [7.732, 6.765, 9.536], [5.36, 4.713, 12.769], [9.527, 10.202, 8.875], [7.694, 5.517, 10.656], [0.786, 3.398, 5.377], [5.03, 4.458, 14.391], [0.741, 0.505, 12.484], [9.778, 9.32, 10.159], [4.054, 7.656, 10.263], [0.642, 5.653, 11.36], [2.064, 4.099, 7.715], [3.122, 8.733, 9.47], [0.852, 0.315, 14.076], [1.741, 9.798, 5.741], [8.612, 4.119, 10.836], [8.673, 8.107, 7.183], [3.147, 9.31, 7.939], [10.395, 7.11, 11.359], [4.508, 0.792, 12.253], [7.402, 8.876, 11.92], [3.262, 2.797, 5.676], [2.335, 5.307, 8.785], [7.343, 8.001, 10.475], [7.68, 10.436, 11.487], [8.202, 1.298, 12.232], [8.177, 8.162, 13.139], [0.245, 10.005, 6.275], [4.193, 2.515, 23.48], [10.364, 7.785, 17.672], [1.052, 5.935, 16.048], [1.752, 2.514, 23.54], [6.867, 2.532, 17.804], [2.901, 4.263, 23.115], [9.401, 7.763, 21.526], [10.254, 4.238, 15.955], [0.313, 6.013, 22.016], [9.442, 9.518, 23.476], [5.399, 6.009, 19.925], [4.958, 9.446, 19.76], [1.33, 8.184, 14.353], [2.456, 8.017, 18.417], [10.566, 9.222, 19.898], [9.441, 2.518, 23.479], [7.0, 2.516, 23.533], [2.9, 0.763, 23.114], [6.681, 0.766, 21.715], [5.497, 2.496, 19.853], [8.147, 4.265, 23.107], [4.4, 4.255, 19.382], [1.752, 9.512, 23.539], [0.314, 2.515, 22.01], [9.404, 0.772, 21.522], [1.315, 2.232, 18.329], [4.359, 0.846, 19.314], [5.339, 7.26, 17.588], [7.435, 1.417, 13.618], [0.293, 2.827, 19.908], [2.9, 7.762, 23.116], [2.447, 0.418, 18.819], [1.079, 9.575, 18.237], [5.562, 6.016, 22.006], [6.677, 4.266, 21.716], [8.148, 7.764, 23.108], [9.062, 9.593, 15.771], [1.282, 6.264, 18.138], [4.153, 0.766, 21.528], [9.238, 5.448, 14.63], [7.001, 6.016, 23.532], [4.194, 9.518, 23.486], [9.146, 7.819, 19.415], [4.152, 7.769, 21.529], [4.289, 7.596, 19.236], [8.15, 0.766, 23.106], [1.429, 0.764, 21.724], [0.316, 9.513, 22.009], [10.628, 6.135, 19.849], [9.355, 4.288, 19.488], [3.23, 2.747, 18.732], [5.563, 2.515, 22.007], [5.688, 4.24, 17.771], [10.477, 0.755, 17.936], [0.197, 4.431, 17.959], [1.427, 4.266, 21.729], [1.754, 6.013, 23.547], [4.196, 6.016, 23.483], [8.101, 2.853, 19.205], [7.001, 9.516, 23.534], [5.673, 0.811, 17.755], [8.122, 4.056, 16.631], [9.398, 4.271, 21.524], [4.15, 4.269, 21.526], [9.442, 6.015, 23.488], [3.008, 5.62, 18.881], [1.429, 7.76, 21.727], [7.378, 9.794, 16.836], [5.562, 9.516, 22.01], [6.798, 5.947, 17.272], [1.021, 2.641, 16.383], [6.678, 7.766, 21.717], [7.912, 1.27, 16.583], [9.612, 2.799, 14.678], [10.026, 1.011, 15.845], [5.254, 5.42, 10.846], [8.187, 5.985, 18.791], [7.828, 8.979, 18.597], [1.548, 9.951, 16.281], [9.818, 1.127, 12.157], [3.852, 8.83, 12.407], [7.632, 7.422, 16.128], [6.138, 5.478, 15.111], [3.53, 4.584, 14.845], [6.255, 7.656, 14.419], [6.046, 9.58, 15.322], [5.359, 0.856, 14.286], [2.412, 6.224, 14.306], [7.77, 3.711, 14.468], [4.161, 7.272, 13.738], [5.884, 8.836, 12.474], [9.71, 7.555, 15.279]]}, "notes_on_the_results": {"known_limit": "Where our DFT code holds a lanthanide's 4f shell in the core, it uses pslibrary's PAW files with an added f projector. That projector was set by agreement with VASP, so a repeat in VASP isn't wholly independent. "}, "run_times": ["melt and quench of 2 cells with the learned potential PET-MAD, 64 runs (164 atoms): 2,667 to 5,602 s each on 4 vCPUs (AMD EPYC, Intel Xeon).", "r²SCAN relaxation in our DFT code, 127 runs (164 atoms): 112 to 2,844 s each on 16 vCPUs (AMD EPYC, Intel Xeon).", "HSE06 single point in our DFT code, 4 runs (164 atoms): 563 to 2,771 s each on 16 vCPUs (AMD EPYC, Intel Xeon)."]}